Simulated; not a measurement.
{"material": "amorphous Ni₇₂N₂₈", "nominal_atomic_percent": {"N": 28.0, "Ni": 72.0}, "how_its_cells_were_made": "The learned potential PET-MAD-S 1.6 cooled 6 melts of about 100 atoms (starting temperature 1800 to 2100 K) at 41 to 46 K/ps, with its pressure corrected to DFT's, to 45% of their starting temperature, and then to 300 K in a few ps. VASP, in r²SCAN at one k-point, with collinear spin from a ferromagnetic start, then relaxed each glass's atoms and volume at 0 K. Springs keep nitrogen atoms from pairing while a cell is hot, so a real melt might lose that nitrogen as gas. So fast a quench leaves more disorder than a real glass has, and the composition may really crystallise or unmix.", "cell": "Number 3 of 6. One cell's values scatter about the glass's.", "atoms_in_the_cell": {"N": 28, "Ni": 72}, "structure": {"method": "A learned potential's quench, relaxed in r²SCAN by VASP.", "cubic_cell_side_angstrom": 10.069, "positions_angstrom": {"N": [[2.06, 1.7, 4.05], [5.74, 3.54, 9.21], [9.94, 7.32, 7.5], [4.27, 3.54, 4.64], [9.08, 1.08, 6.08], [8.75, 9.75, 3.02], [3.3, 6.92, 7.21], [8.63, 6.26, 3.91], [5.44, 0.65, 6.16], [5.54, 9.36, 3.02], [9.17, 4.27, 7.42], [4.25, 5.96, 0.39], [2.01, 3.85, 6.9], [1.13, 7.51, 10.06], [4.6, 3.22, 1.86], [8.75, 0.0, 9.56], [1.97, 9.62, 6.0], [2.1, 6.48, 4.58], [7.26, 2.08, 3.72], [7.64, 8.28, 5.4], [2.02, 0.99, 9.08], [2.23, 9.32, 2.46], [6.46, 5.42, 6.57], [7.61, 5.74, 9.4], [5.26, 9.27, 9.25], [9.7, 3.92, 2.73], [1.67, 4.16, 0.34], [5.23, 6.05, 3.76]], "Ni": [[0.12, 7.56, 1.48], [4.03, 9.28, 1.98], [8.46, 7.93, 3.16], [7.48, 6.45, 5.4], [1.65, 7.13, 8.22], [5.48, 4.3, 7.6], [7.71, 3.97, 6.41], [3.89, 5.97, 8.63], [4.61, 6.43, 2.12], [2.61, 9.96, 4.24], [7.0, 2.48, 8.48], [4.92, 6.54, 6.32], [8.97, 0.61, 7.84], [2.21, 5.58, 6.27], [3.64, 0.21, 6.48], [6.39, 8.29, 1.9], [8.55, 9.36, 1.17], [2.93, 7.88, 5.62], [6.99, 0.61, 2.67], [5.22, 7.62, 10.03], [9.41, 3.02, 8.66], [4.44, 2.38, 8.9], [8.22, 4.29, 0.22], [5.72, 4.65, 4.96], [5.66, 2.72, 3.35], [6.66, 6.62, 8.07], [0.39, 6.79, 4.09], [5.06, 2.45, 5.92], [2.27, 2.45, 0.07], [4.34, 8.35, 7.85], [0.3, 3.54, 6.29], [6.91, 5.99, 3.03], [0.49, 9.2, 3.18], [0.17, 3.24, 1.09], [9.77, 8.42, 9.09], [7.21, 1.25, 6.28], [5.11, 0.38, 4.35], [5.96, 0.36, 0.42], [8.78, 9.65, 5.01], [0.77, 2.88, 3.64], [3.5, 5.32, 4.2], [8.03, 3.16, 2.46], [8.18, 1.61, 0.3], [7.95, 6.98, 0.56], [0.61, 8.36, 6.18], [8.7, 2.29, 4.78], [2.5, 7.57, 3.13], [1.49, 9.92, 7.78], [1.84, 1.1, 2.19], [9.5, 1.22, 2.36], [0.36, 0.88, 9.87], [6.12, 8.88, 6.12], [1.87, 4.44, 8.6], [2.75, 6.98, 0.61], [5.93, 5.24, 10.04], [5.68, 0.42, 7.96], [0.82, 1.08, 5.51], [3.61, 0.15, 9.43], [8.37, 8.15, 7.04], [2.29, 2.16, 7.63], [6.13, 2.91, 0.84], [3.36, 4.38, 1.12], [0.67, 5.65, 0.26], [7.26, 8.95, 9.12], [9.16, 5.87, 8.36], [2.59, 3.04, 5.38], [5.1, 7.86, 4.09], [9.19, 5.54, 2.18], [3.3, 2.83, 3.17], [9.19, 4.6, 4.41], [4.15, 1.58, 1.29], [1.78, 9.18, 0.68]]}}, "density": {"method": "The volume that VASP's r²SCAN gave after the learned potential's quench.", "known_error": "Against 31 measured amorphous metals it was 3% high on average, and its root-mean-square error in a change was 9%.", "g_per_cm3": 7.51}}